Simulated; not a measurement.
{"formula": "Pd6CuZn3", "space_group": "P2_1/m", "property": "orbital make-up of the electronic states", "method": {"name": "r²SCAN, with Löwdin's projections of the states", "program": "our DFT code", "known_error": "In our tests on 61 crystals, our DFT code and VASP agreed within 0.05 eV on a centre and 1 point on a share nine times in ten, but another choice of orbitals often changes a share by 10 to 60% of itself, and typically moves a centre by 0.1 eV, or by 0.3 for an early metal's d and 0.7 for a metal's p."}, "notes": ["Our DFT code projects the states on free atoms' orbitals, made orthogonal by Löwdin's method, and our own script averages over energy, so counts and shares are approximate.", "A shell's centre is the mean energy of the middle 80% of its filled states, over all its element's atoms, and its marks are the means around their 10% and 90% points. Its count includes its share of the bonds, so a formally empty shell has one too.", "In our tests against measurement (in arXiv:1505.05245 and arXiv:2007.11150), r²SCAN put the d states of Zn and Cd 1.6 to 3.2 eV too high.", "Energies are from the Fermi level, and states are counted down to −12 eV, or −17 for Zn 3d. A shell may have gaps between its marks, so its centre is a mean and needn't be a level. Weight in a distant band can pull a mark far out, and the centre too.", "Densities of states are of both spins, and are converged to about 5%, except beside narrow peaks and in dips. Those at the Fermi level are averaged over about 0.1 eV, so beside a steep edge they take in its tail."], "caution": "Some of these results are doubtful; see the notes after them.", "values": {"filled_shells": {"Pd 4d": {"electrons_per_atom": 9.5, "centre_eV": -2.79, "lower_mark_eV": -4.8, "upper_mark_eV": -1.0}, "Cu 3d": {"electrons_per_atom": 9.8, "centre_eV": -2.02, "lower_mark_eV": -3.7, "upper_mark_eV": -1.0}, "Zn 3d": {"electrons_per_atom": 10.0, "centre_eV": -7.21, "lower_mark_eV": -7.5, "upper_mark_eV": -6.4}}, "states_at_the_fermi_level_per_eV_per_atom": 0.2, "mean_states_per_eV_per_atom_in_ranges_from_the_fermi_level": {"−1.5 to 0 eV": 1.11, "−0.3 to 0 eV": 0.28, "0 to 0.3 eV": 0.17, "0 to 1.5 eV": 0.29}, "shares_at_the_fermi_level_percent": {"Pd 4d": 47, "Cu 3d": 6, "Zn 3d": 1, "the rest": 46}, "states_at_the_fermi_level_per_eV_per_atom_of_its_element": {"Pd 4d": 0.15, "Cu 3d": 0.13, "Zn 3d": 0.005}}, "structure": {"cell": {"a": 7.448, "b": 4.283, "c": 9.127, "beta": 105.45}, "sites": [["Pd", "2e", 0.0388, 0.25, 0.4055], ["Pd", "2e", 0.2497, 0.25, 0.9952], ["Pd", "2e", 0.3507, 0.25, 0.301], ["Pd", "2e", 0.4308, 0.25, 0.6072], ["Pd", "2e", 0.6585, 0.25, 0.1982], ["Pd", "2e", 0.8599, 0.25, 0.809], ["Cu", "2e", 0.5512, 0.25, 0.9001], ["Zn", "2e", 0.1471, 0.25, 0.7042], ["Zn", "2e", 0.7357, 0.25, 0.5117], ["Zn", "2e", 0.9538, 0.25, 0.1027]], "relaxed_in": "r²SCAN", "starting_structure": "a calculated one from the Alexandria database"}, "ground_state": {"method": "r²SCAN", "program": "our DFT code", "energy_above_hull_meV_per_atom": 33, "magnetic_order": "none"}, "notes_on_the_results": {"notes": ["Within 1.5 eV of the Fermi level the density of states, per eV and atom and averaged over about 0.1 eV, is highest (2.05) at −1.00 eV. Within 1.5 eV of the Fermi level it is lowest (0.16) at +0.15 eV.", "The rest of the states lies in shells that aren't named, such as most elements' outer s, or in no orbital, as between the atoms. At the Fermi level it is so large that the named shells are a poor description. Most metals' empty p shells aren't projected on, so their neighbours' counts and shares take in part of that weight."]}, "run_times": {"this_property": ["Our DFT code, r²SCAN single point with density of states (20 atoms, 160 k-points, 1,080-point k-mesh for the density of states): 3.3 min on 16 vCPUs (Intel Xeon)."]}}